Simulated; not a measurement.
{"material": "amorphous Al₅₇Si₂₆B₁₀Y₇ oxide", "family": "silicate glasses and oxynitrides", "design": {"base": "Al", "second": "Si", "second_percent": 26, "third": "Y", "third_percent": 7, "fourth": "B", "fourth_percent": 10, "nitrogen": 0}, "nominal_atomic_percent": {"Al": 21.67, "B": 3.8, "O": 61.98, "Si": 9.89, "Y": 2.66}, "method": "One cell of this glass, which learned potentials quenched from the melt and DFT then relaxed. One cell's values scatter about the glass's. Springs kept the hot anions from pairing. So fast a quench leaves more disorder than a real glass has, and the composition may really crystallise or unmix. VASP then calculated the cells in r²SCAN+rVV10 at one k-point, without spin. A cell counts as relaxed if no force is over 0.15 eV/Å. A learned potential proposes how the ions follow a strain or a field, and directions in which it slides are pinned. That can leave one cell's modulus a fifth too high. The moduli are Voigt's averages, an upper bound. Neighbours are counted within 1.32 times the cation's usual distance to its three nearest anions, and their means are over the cations. The mean bond length averages each kind of bond's median. The formation energy is from the elements' crystals and molecules, whose runs had their own cutoff and k-meshes, with no correction. The electrons' responses are plain r²SCAN's. The spectrum is of independent electrons on a finer mesh, with the empty bands raised by HSE06's shift. Tauc's line is fitted where α is 30,000 to 200,000 per cm, and no gap is given where it ends well below the cells' lowest transitions. The index is at 633 nm, from ε∞ in a finite field, with that spectrum's dispersion.", "check_against_measurements": {"summary": "Against measurements on dense films and bulk glasses of oxides and oxynitrides, this method's mean error, and its root-mean-square error in a change, were: density 1% low and 5% (45 cases); Young's modulus 18% low and 21% (29 cases); index 1% high and 3% (34 cases); dielectric constant κ 3% low and 37% (76 cases); Tauc gap 13% low and 23% (31 cases, and 1 with no value). Over amorphous materials of all sorts, they were 1% high and 2% for 50 bond lengths, and 1% high and 13% for 53 coordination numbers. No formation energy or thermal conductivity was compared.", "properties": {"density": {"bar": "met", "least_change_taken_as_resolved": "12%"}, "Young's modulus": {"bar": "missed, with an error in a change of 21% (23% among films), against a bar of 11% and 64% for predicting no change", "least_change_taken_as_resolved": "26%"}, "refractive index": {"bar": "missed, with an error in a change of 4.1% among films, against a bar of 3.5% and 19% for predicting no change", "least_change_taken_as_resolved": "7%"}, "dielectric constant κ": {"bar": "missed, with an error in a change of 37% (45% among films), against a bar of 15% and 90% for predicting no change", "least_change_taken_as_resolved": "57%"}, "Tauc gap": {"bar": "missed, with an error in a change of 23%, against a bar of 9% and 39% for predicting no change", "least_change_taken_as_resolved": "26%"}, "mean bond length": {"bar": "missed, with an error in a change of 2.7% among films, against a bar of 2% and 22% for predicting no change", "least_change_taken_as_resolved": "4%"}, "mean coordination number": {"bar": "missed, with an error in a change of 13% (15% among films), against a bar of 10% and 69% for predicting no change", "least_change_taken_as_resolved": "17%"}}}, "atoms_in_the_cell": {"Al": 21, "B": 4, "O": 62, "Si": 10, "Y": 3}, "density_g_per_cm3": 2.886, "youngs_modulus_gpa": 103.762, "mean_coordination": 4.368, "mean_bond_length_angstrom": 1.785, "formation_energy_ev_per_atom": -3.124, "static_dielectric_constant": 6.606, "refractive_index": 1.607, "tauc_gap_ev": 6.526, "bulk_modulus_gpa": 75.186, "shear_modulus_gpa": 40.851, "electronic_dielectric_constant": 2.549, "hse06_gap_between_levels_at_gamma_ev": 5.759, "failures": [], "structure_from_the_learned_potential": {"cubic_cell_side_angstrom": 10.759, "positions_angstrom": {"Al": [[5.394, 3.836, 2.846], [6.301, 9.537, 7.462], [5.737, 4.238, 5.986], [6.75, 7.094, 5.678], [8.37, 1.088, 8.943], [6.328, 6.041, 0.926], [8.696, 8.495, 8.111], [3.88, 10.049, 0.297], [3.299, 4.676, 1.618], [3.4, 8.174, 8.113], [9.659, 3.263, 2.24], [8.654, 3.584, 7.431], [1.129, 4.069, 6.031], [0.816, 4.432, 10.63], [3.268, 2.322, 4.016], [5.508, 1.498, 0.226], [10.25, 8.917, 2.893], [1.98, 0.172, 7.538], [2.586, 9.995, 3.191], [3.042, 5.287, 4.499], [0.874, 0.93, 2.382]], "B": [[7.327, 2.133, 2.147], [5.248, 5.809, 8.052], [2.744, 5.388, 7.845], [5.128, 7.926, 9.751]], "O": [[9.757, 0.871, 9.963], [4.537, 1.521, 4.881], [1.581, 0.836, 9.1], [7.016, 4.13, 3.377], [5.676, 5.926, 6.585], [5.97, 0.363, 6.886], [8.334, 2.587, 1.386], [0.022, 7.853, 4.159], [2.398, 3.553, 4.936], [2.309, 1.026, 3.382], [10.103, 7.822, 1.487], [9.343, 5.092, 7.964], [7.384, 8.161, 6.943], [8.101, 9.238, 0.381], [6.0, 2.304, 1.773], [7.988, 6.239, 4.81], [3.858, 8.783, 9.758], [8.854, 7.332, 9.689], [5.267, 2.905, 6.962], [0.721, 0.647, 6.44], [7.125, 4.678, 0.193], [7.636, 3.924, 5.895], [4.614, 8.777, 6.817], [6.322, 5.133, 8.626], [9.175, 1.83, 7.507], [0.556, 3.062, 9.601], [8.198, 10.144, 8.23], [1.01, 1.481, 0.805], [3.148, 9.504, 1.695], [3.881, 0.992, 10.505], [0.821, 9.994, 2.779], [3.151, 9.298, 4.658], [10.165, 1.681, 3.033], [4.018, 4.965, 8.117], [10.451, 3.112, 6.006], [9.486, 4.341, 3.697], [0.289, 5.907, 9.862], [5.326, 2.988, 9.964], [4.756, 4.519, 4.517], [2.089, 9.2, 7.471], [7.797, 6.798, 1.51], [2.398, 5.588, 2.841], [4.996, 5.213, 1.761], [8.914, 9.968, 3.119], [5.606, 10.293, 0.809], [10.173, 7.552, 7.686], [5.564, 7.378, 0.137], [1.887, 4.335, 7.6], [4.876, 7.095, 8.599], [2.367, 6.695, 7.803], [7.533, 1.422, 3.307], [3.717, 3.198, 2.548], [3.292, 6.899, 5.286], [0.041, 4.312, 1.458], [9.196, 0.76, 5.231], [2.576, 4.36, 0.075], [7.728, 2.99, 8.882], [3.443, 1.16, 7.331], [6.988, 0.752, 10.082], [6.17, 9.062, 9.261], [5.674, 7.98, 4.626], [1.05, 5.621, 5.218]], "Si": [[4.236, 8.258, 5.262], [4.835, 1.42, 6.462], [6.793, 9.935, 10.542], [6.626, 3.937, 9.654], [10.171, 1.515, 6.263], [8.916, 0.691, 3.663], [0.443, 1.501, 10.058], [8.065, 4.687, 4.434], [8.709, 7.744, 0.631], [9.949, 6.305, 8.801]], "Y": [[1.121, 7.7, 6.052], [0.223, 5.959, 3.092], [3.208, 2.725, 9.154]]}}, "structure_relaxed_by_dft": {"cubic_cell_side_angstrom": 10.734, "positions_angstrom": {"Al": [[5.358, 3.815, 2.839], [6.309, 9.521, 7.456], [5.73, 4.202, 5.981], [6.718, 7.069, 5.667], [8.368, 1.054, 8.931], [6.321, 6.007, 0.936], [8.657, 8.456, 8.1], [3.887, 10.024, 0.319], [3.256, 4.627, 1.578], [3.374, 8.167, 8.126], [9.642, 3.272, 2.221], [8.736, 3.545, 7.397], [1.105, 4.067, 6.048], [0.755, 4.426, 10.583], [3.24, 2.311, 4.014], [5.516, 1.483, 0.242], [10.23, 8.897, 2.85], [1.976, 0.207, 7.53], [2.551, 9.977, 3.203], [3.028, 5.264, 4.494], [0.876, 0.95, 2.324]], "B": [[7.309, 2.145, 2.158], [5.246, 5.796, 8.041], [2.73, 5.378, 7.854], [5.122, 7.904, 9.74]], "O": [[9.767, 0.734, 9.92], [4.537, 1.515, 4.843], [1.571, 1.073, 8.997], [6.986, 4.12, 3.364], [5.664, 5.893, 6.57], [5.995, 0.354, 6.829], [8.317, 2.574, 1.378], [0.03, 7.868, 4.145], [2.366, 3.53, 4.951], [2.273, 1.024, 3.383], [10.094, 7.779, 1.467], [9.339, 5.104, 7.902], [7.352, 8.121, 6.934], [8.096, 9.202, 0.381], [5.974, 2.301, 1.788], [7.958, 6.209, 4.807], [3.841, 8.755, 9.771], [8.823, 7.296, 9.665], [5.214, 2.885, 6.972], [0.764, 0.661, 6.37], [7.184, 4.677, 0.206], [7.621, 3.879, 5.888], [4.58, 8.771, 6.817], [6.326, 5.132, 8.627], [9.154, 1.75, 7.485], [0.168, 3.131, 9.607], [8.147, 10.098, 8.206], [1.01, 1.563, 0.764], [3.198, 9.486, 1.742], [3.9, 0.977, 10.45], [0.816, 9.98, 2.686], [3.073, 9.254, 4.681], [10.148, 1.686, 3.009], [4.01, 4.95, 8.122], [10.378, 3.123, 6.057], [9.466, 4.313, 3.7], [0.326, 5.933, 9.817], [5.388, 2.976, 9.95], [4.73, 4.474, 4.515], [2.052, 9.206, 7.526], [7.772, 6.783, 1.542], [2.388, 5.545, 2.832], [4.964, 5.16, 1.709], [8.893, 9.949, 3.063], [5.612, 10.275, 0.833], [10.151, 7.568, 7.668], [5.582, 7.35, 0.142], [1.873, 4.31, 7.619], [4.861, 7.082, 8.582], [2.355, 6.686, 7.793], [7.524, 1.446, 3.329], [3.679, 3.175, 2.541], [3.295, 6.861, 5.287], [0.032, 4.36, 1.467], [9.201, 0.727, 5.2], [2.519, 4.272, 0.034], [7.775, 2.984, 8.853], [3.472, 1.103, 7.296], [6.991, 0.751, 10.069], [6.14, 9.051, 9.246], [5.652, 7.981, 4.621], [1.045, 5.617, 5.23]], "Si": [[4.21, 8.24, 5.264], [4.842, 1.39, 6.42], [6.79, 9.907, 10.529], [6.685, 3.932, 9.635], [10.154, 1.487, 6.242], [8.906, 0.689, 3.632], [0.38, 1.574, 10.007], [8.043, 4.655, 4.431], [8.689, 7.703, 0.631], [9.942, 6.301, 8.765]], "Y": [[1.124, 7.722, 6.033], [0.224, 5.952, 3.103], [3.356, 2.729, 9.038]]}}, "run_times": ["melt and quench on the learned potential PET-MAD-S 1.6 (with VASP's single points, to correct its pressure), 6 runs (97 to 100 atoms): 3,266 to 5,805 s each on 4 vCPUs (AMD EPYC, Intel Xeon).", "r²SCAN+rVV10 relaxation in VASP, 6 runs (97 to 100 atoms): 222 to 500 s each on 16 vCPUs (AMD EPYC, Intel Xeon).", "r²SCAN response to a field in VASP, 4 runs (97 to 100 atoms): 670 to 1,412 s each on 16 vCPUs (AMD EPYC, Intel Xeon).", "r²SCAN+rVV10 force constants in VASP, 4 runs (97 to 100 atoms): 441 to 550 s each on 16 vCPUs (AMD EPYC, Intel Xeon).", "r²SCAN+rVV10 elastic constants in VASP, 6 runs (97 to 100 atoms): 521 to 1,017 s each on 16 vCPUs (AMD EPYC, Intel Xeon).", "HSE06 levels in VASP, 4 runs (97 to 100 atoms): 189 to 1,157 s each on 16 vCPUs (AMD EPYC, Intel Xeon).", "r²SCAN optical spectrum in VASP, 4 runs (97 to 100 atoms): 539 to 848 s each on 16 vCPUs (AMD EPYC, Intel Xeon)."]}